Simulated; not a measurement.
{"formula": "SrZnOTe", "space_group": "P6_3mc", "property": "dielectric response", "method": {"name": "r²SCAN perturbation theory, at 0 K", "program": "dft", "known_error": "In our tests against measurements, in r²SCAN, electronic permittivities of main-group and closed-shell compounds were typically 4% too high (65 crystals), and static ones under 20 were 4% off (85, mostly measured at room temperature)."}, "notes": ["The indices and the reflectance, at normal incidence, hold well below the gap and above the vibrations, and the polarisability is by Clausius and Mossotti's relation. A single permittivity is a mean over directions, and the single index and the reflectance follow from the mean electronic permittivity. The principal indices are listed lowest first, and the birefringence is their spread.", "Tensors have x along a and y in the plane of a and b, and a Born tensor is that of the atom at its site's listed position, with a row for each direction of the field.", "The listed frequencies are harmonic, at Γ and transverse, with each degenerate set given once. Stability away from Γ wasn't calculated.", "The static permittivity is for a cell that keeps its shape, so it leaves out any part from a piezoelectric strain.", "The values leave out spin–orbit coupling.", "The remaining notes are on the crystal's structure and ground state.", "The gap of an oxide of Zn, Cd, In or tetravalent Sn in r²SCAN is often half the real one.", "With spin–orbit coupling a gap in r²SCAN is usually too narrow, so it needn't be nearer the real one than the gap without."], "caution": "Some of these results are doubtful; see the notes after them.", "values": {"static_permittivity": 10.9, "electronic_permittivity": 5.45, "ionic_permittivity": 5.47, "refractive_index": 2.33, "principal_refractive_indices": [2.126, 2.432, 2.432], "birefringence": 0.306, "reflectance_below_the_gap": 0.16, "electronic_polarisability_Å3_per_formula_unit": 13.4, "static_permittivity_tensor": [[11.5, 0, 0], [0, 11.5, 0], [0, 0, 9.78]], "electronic_permittivity_tensor": [[5.92, 0, 0], [0, 5.92, 0], [0, 0, 4.52]], "born_charges_e": [{"site": "Sr", "mean": 2.55, "tensor": [[2.42, 0, 0], [0, 2.42, 0], [0, 0, 2.8]]}, {"site": "Zn", "mean": 1.98, "tensor": [[2.17, 0, 0], [0, 2.17, 0], [0, 0, 1.59]]}, {"site": "O", "mean": -2.47, "tensor": [[-2.25, 0, 0], [0, -2.25, 0], [0, 0, -2.91]]}, {"site": "Te", "mean": -2.05, "tensor": [[-2.34, 0, 0], [0, -2.34, 0], [0, 0, -1.47]]}], "infrared_active_frequencies_cm-1": [83, 117, 155, 182, 288, 522], "permittivity_that_each_adds": [0.55, 1.34, 1.58, 0.05, 1.59, 0.36], "other_optical_frequencies_cm-1": [42, 71, 79, 123, 155, 190, 291, 584], "highest_polar_longitudinal_frequency_cm-1": 583}, "structure": {"cell": {"a": 4.185, "c": 12.374}, "sites": [["Sr", "2b", "1/3", "2/3", 0], ["Zn", "2a", 0, 0, 0.1993], ["O", "2a", 0, 0, 0.0463], ["Te", "2b", "1/3", "2/3", 0.2878]], "relaxed_in": "r²SCAN", "starting_structure": "a calculated one, made by putting other elements into a structure from the Materials Project or the Crystallography Open Database and relaxing it with the learned potential PET-OMat"}, "ground_state": {"method": "r²SCAN", "program": "dft", "energy_above_hull_meV_per_atom": 12, "magnetic_order": "none"}, "notes_on_the_results": {"notes": ["The k-mesh may be coarse for the vibrations. It wasn't refined further, since a small error in their forces would change the static permittivity by under 4%.", "Of the 5.47 that the ions add to the mean permittivity, 1.59 comes from the vibration at 288 cm⁻¹ (kinetic energy 90% O and 10% Sr), 1.58 from that at 155 cm⁻¹ (70% Zn and 30% Te) and 1.34 from that at 117 cm⁻¹ (60% Sr and 40% Te). The lowest vibration that adds 0.1 or more is at 83 cm⁻¹ (60% Sr and 27% Te), and adds 0.55. The polar vibrations' mean frequency, weighted by what each adds and taken over inverse squares, is 144 cm⁻¹.", "The lowest optical vibration's kinetic energy is 49% Te, 26% Zn and 20% Sr, and the highest one's 87% O and 12% Zn."]}, "run_times": {"this_property": ["r²SCAN DFPT Γ-point phonons, permittivity and Born charges with their ground state (8 atoms, 147 k-points, 243-point k-mesh for the density and further k-points of its own for the field's response): 52 s on 16 vCPUs (AMD EPYC)."]}}